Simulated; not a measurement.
{"formula": "PdB2O4", "space_group": "I-42d", "property": "point defect", "of": {"defect": "Ge on B's site", "site": ["B", "8d", 0.9992, 0.25, 0.125]}, "method": {"name": "DD-RSH-CAM supercell at one k-point, with the atoms held where r²SCAN left them after a search in PBEsol, and corrected for its size", "program": "VASP 6.6.1, with our DFT code for the band gap and the permittivities, and pydefect 0.10.1 for the correction", "known_error": "Seventeen donors' levels were 0.19 eV from measured ones on average, but the six deeper than 0.1 eV were 0.4 off and the worst 1.7."}, "notes": ["Charges from +1 to −1 were calculated, in a supercell of 126 atoms whose images lie 11.7 Å apart. There, at one mean-value k-point, away from Γ, VASP relaxed eleven defect structures with PBEsol, and then, with r²SCAN, the best at each charge that the defect held. A relaxation stops, often at its first step in the second functional, once it is predicted to gain under 4 meV more in the first or 8 meV in the second, and that gain is counted. One that runs out of steps may have up to 50 meV left. The size correction (after Kumagai and Oba) uses a static permittivity of 6.3 to 6.5 by axis. Of two sites it is on the one that is lowest at a charge of +1, by 0.49 eV in PBEsol. Its other charges were started only there, and on another site its levels may differ.", "VASP then ran DD-RSH-CAM on three of the defect's structures and on the perfect cell, with the atoms held. Those are the states that were stable in r²SCAN or might become so, and the hybrid hasn't tested any other charge. The valence-band top is the perfect cell's highest level, moved by r²SCAN's step from its k-point to the true top, and the gap of 4.8 eV is DD-RSH-CAM's by our DFT code. DD-RSH-CAM's share of exact exchange falls from 100% at short range to 24% at long range, which is the inverse of the crystal's electronic permittivity, and is half way between at 0.3 Å. Where a band edge is made of d levels whose shell isn't full, DD-RSH-CAM's gap can be far too wide: by 1 to 3 eV in the monoxides from MnO to NiO (Liu et al., 2020, J. Phys.: Condens. Matter 32, 015502). In our tests it is 0.7 eV too wide in TiO₂, whose shell is empty, and in LiCoO₂, whose cobalt has no moment, it is 6.5 eV where HSE06 gives 4.2.", "Only the nearest neighbours are listed, so longer bonds may be left out.", "The remaining notes are on the crystal's structure and ground state.", "In our tests on compounds of Rh, Ir, Pd, Pt or Au with oxygen or a halogen, the gap in r²SCAN was typically 30 to 50% narrower than HSE06's, which may itself be too wide."], "caution": "Some of these results are doubtful; see the notes after them.", "structure": {"cell": {"a": 11.685, "c": 5.709}, "sites": [["Pd", "4a", 0, 0, 0], ["Pd", "8d", 0.4196, 0.25, 0.125], ["B", "8d", 0.9992, 0.25, 0.125], ["B", "16e", 0.1483, 0.6846, 0.4465], ["O", "8d", 0.2487, 0.25, 0.125], ["O", "8d", 0.5893, 0.25, 0.125], ["O", "16e", 0.0698, 0.6625, 0.248], ["O", "16e", 0.0736, 0.1872, 0.2913]], "relaxed_in": "r²SCAN", "starting_structure": "a measured one from the Crystallography Open Database"}, "values": {"host_band_gap_eV": 4.84, "stable_charges": [1, 0], "further_charges_may_be_stable": true, "transition_levels": [{"charges": "+1/0", "above_valence_band_eV": 3.04, "below_conduction_band_eV": 1.81}]}, "ground_state": {"method": "r²SCAN", "program": "our DFT code", "energy_above_hull_meV_per_atom": 0, "magnetic_order": "none"}, "notes_on_the_results": {"notes": ["As the Fermi level rises through the gap, the defect's charge goes from +1 to 0. (+1/0) lies 3.04 eV above the valence-band top and 1.81 eV below the conduction-band bottom. No negative state was found to be stable in the gap (but no starting structure put a second electron into the first one's distortion).", "Counting from the valence-band top, the study from r²SCAN's energies, in HSE06's gap of 2.9 eV, has (+1/0) at 1.97 eV. That puts (+1/0) 0.95 eV below HSE06's conduction-band bottom. That study's energy at a charge of 0 isn't plain r²SCAN's, whose self-interaction tends to spread a carrier. The trapped electron's energy is taken from its orbital, as calculated in the same structure without that carrier.", "At a charge of +1, it has 4 O at 1.73 to 1.76 Å, where B had 4 O at 1.48 Å. At a charge of 0, with one unpaired electron and 84% of the atoms' spin on one Pd, it has 4 O at 1.71 to 1.76 Å, where B had 4 O at 1.48 Å.", "At a charge of 0, DD-RSH-CAM leaves a force of 1.4 eV/Å, net of any in the perfect cell, on an atom, so that state might gain up to some tenths of an eV by relaxing. With self-interaction taken out, the study in r²SCAN traps an electron 0.95 eV from the conduction-band bottom, at a charge of 0. Methods can differ by half an eV or more on such a carrier, even on one structure.", "At a charge of −1 the extra electrons spread widely from each of the search's usual starting structures that settled in PBEsol, whose conduction band lies too low. So four distorted starting structures were relaxed again at a k-point where that band lies 0.32 eV higher. None gave a settled structure with those electrons localised in the gap. A DX centre isn't ruled out."]}, "run_times": {"this_property": ["Our DFT code, r²SCAN DFPT permittivity and Born charges with their ground state (42 atoms, 81 k-points, further k-points of its own for the field's response): 57 s on 16 vCPUs (AMD EPYC).", "Our DFT code, RPA@r²SCAN dielectric matrix at one q-point with its ground state (42 atoms, 3 k-points, 1,626 empty bands, 150 eV screening cutoff): 2.1 min on 16 vCPUs (Intel Xeon).", "Our DFT code, DD-RSH-CAM single point (42 atoms, 45 k-points): 4.3 min on 16 vCPUs (Intel Xeon).", "Our DFT code, DD-RSH-CAM's screened stand-in single point with band energies (42 atoms, 45 k-points, bands at 2 k-points): 6.2 min on 16 vCPUs (Intel Xeon).", "Our DFT code, r²SCAN single point (42 atoms, 24 k-points): 22 s on 4 vCPUs (Intel Xeon).", "Our DFT code, HSE06 single point with band energies (42 atoms, 45 k-points, bands at 2 k-points): 4.4 min on 16 vCPUs (Intel Xeon).", "Our DFT code, r²SCAN single point with band energies (42 atoms, 45 k-points, bands at 4 k-points): 27 s on 4 vCPUs (Intel Xeon).", "Our DFT code, r²SCAN DFPT Γ-point phonons, permittivity and Born charges with their ground state (42 atoms, 81 k-points, further k-points of its own for the field's response): 5.7 min on 16 vCPUs (AMD EPYC).", "pydefect, finite-size charge corrections, 16 runs: 1 to 4 s each on 4 vCPUs, summing to 37 s.", "Its runs, timed or not, include those on the perfect crystal, and the semilocal search for the defect's structures."]}}